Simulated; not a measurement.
{"formula": "CaHfGeO5", "space_group": "C2/c", "property": "spin–orbit splittings at the band edges", "method": {"name": "r²SCAN with spin–orbit coupling", "program": "dft", "known_error": "In our tests on 11 semiconductors with no atom heavier than tellurium, r²SCAN's split-off energies were typically 5% under the measured ones (in Carrier and Wei, arXiv:cond-mat/0403409), while its gaps are usually too narrow, and its spin splittings have had only one test against measurement (Sakano et al., arXiv:1205.3005)."}, "notes": ["The bands, and so the gap, were made self-consistent with spin–orbit coupling, with no atom moved.", "The crystal has an inversion, which with time reversal keeps every level twofold, so no band's spins are split.", "The remaining notes are on the crystal's structure and ground state.", "The gap in r²SCAN is typically 20 to 30% too narrow, by our tests."], "values": {"r²SCAN_gap_without_the_coupling_eV": 4.52, "r²SCAN_gap_with_the_coupling_eV": 4.51, "valence_top_at": "Γ", "conduction_bottom_at": "Γ", "valence_spin_splitting_meV": 0, "valence_spin_splitting_coefficient_α_eV_Å": 0, "conduction_spin_splitting_meV": 0, "conduction_spin_splitting_coefficient_α_eV_Å": 0}, "structure": {"cell": {"a": 6.829, "b": 9.104, "c": 7.44, "beta": 113.41}, "sites": [["Ca", "4e", 0, 0.3295, 0.25], ["Hf", "4a", 0, 0, 0], ["Ge", "4e", 0, 0.6788, 0.25], ["O", "4e", 0, 0.0838, 0.25], ["O", "8f", 0.1112, 0.2104, 0.6212], ["O", "8f", 0.1796, 0.4425, 0.9179]], "relaxed_in": "r²SCAN", "starting_structure": "a calculated one from the Alexandria database"}, "ground_state": {"method": "r²SCAN", "program": "dft", "energy_above_hull_meV_per_atom": 0, "magnetic_order": "none"}, "notes_on_the_results": {"notes": ["Without the coupling, neither edge is a threefold level that lies clear of the other bands, so no split-off energy is given."]}, "run_times": {"this_property": ["r²SCAN+SOC single point with band energies (16 atoms, 45 k-points, with a search for the band edges over many further k-points): 23 s on 16 vCPUs (AMD EPYC)."]}}